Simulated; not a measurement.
{"title": "SiH₂CH₃* → SiH(CH₃)* + H*, at neighbouring atoms of two dimers in one row (Ge–SiH₂CH₃ and Ge–H) on Ge(001)-2×1", "sort": "decomposition of an adsorbed fragment", "process": "epitaxy on Ge from the vapour, or its doping, pretreatment or contamination", "equation": "SiH₂CH₃* → SiH(CH₃)* + H*", "surface": "Ge(001)-2×1: rows of dimers, eight to a cell. It is clean but for the reacting site. The site is neighbouring atoms of two dimers in one row (Ge and Ge), of which the first bears SiH₂CH₃ and the second H. In the equation, * marks a group on the surface.", "series": [{"series": "decomposition of an adsorbed fragment, as the site changes (reaction: SiH₂CH₃* → SiH(CH₃)* + H*; crystal: Ge; face: (001)-2×1; cover of the other sites: none; other atom's group: H)", "what_changes": "the site", "here": "at neighbouring atoms of two dimers in one row (Ge–SiH₂CH₃ and Ge–H)"}, {"series": "decomposition of an adsorbed fragment, as the reaction changes (crystal: Ge; face: (001)-2×1; cover of the other sites: none; site: neighbouring atoms of two dimers in one row; other atom's group: H)", "what_changes": "the reaction", "here": "SiH₂CH₃* → SiH(CH₃)* + H*, at neighbouring atoms of two dimers in one row (Ge–SiH₂CH₃ and Ge–H)"}, {"series": "decomposition of an adsorbed fragment, as the crystal changes (reaction: SiH₂CH₃* → SiH(CH₃)* + H*; face: (001)-2×1; cover of the other sites: none; site: neighbouring atoms of two dimers in one row; other atom's group: H)", "what_changes": "the crystal", "here": "Ge, at neighbouring atoms of two dimers in one row (Ge–SiH₂CH₃ and Ge–H)"}], "method": {"slab": "The slab has 7 atomic layers, and was built at the bulk's r²SCAN+rVV10 lattice constants. Its lowest two layers are held, as is the underside's ending of H. The top's reconstruction and cover were chosen, and weren't tested against others. For this record DFT relaxed all but the 64 held atoms of the slab's 152 (Ge₁₁₂SiCH₃₈), in a periodic cell of 16.00 by 16.00 Å at 90° (2.56 nm²) that is 27.5 Å high.", "dft": "Plane-wave PAW DFT in our DFT code, with a cutoff of 510 eV (around which the plane waves fade out), the single k-point (0.25, 0.25), Gaussian smearing of 0.02 eV and a dipole correction. Structures were converged on r²SCAN+rVV10's own forces, to 0.03 eV/Å unless a doubt says otherwise, by our optimiser, in which a learned potential only chooses the next point. Each energy is then a single point with a search for lower electronic states, magnetic ones included. The values in HSE06-D3(BJ), rev-vdW-DF2 and RPBE are such single points on r²SCAN+rVV10's structures, and not those methods' own minima or saddles. RPBE has no dispersion term, so can put a state that dispersion binds, as it does a large adsorbed molecule, far too high.", "search": "Paths were searched with the potential PET-MAD (PET-MAD-S 1.6, learned from r²SCAN without spin), with D3(BJ) added. From 5 choices of reacting atoms it relaxed 99 poses with the bonds half made, tried to climb from 9 of them to saddles, and drove the bonds from 10 other starts, and found 12 paths, repeats included. The choices were of these sorts: the group's H moves to a surface Ge atom that is bonded to its site, and its Si atom bonds to a surface Ge atom that is bonded to its site; the group's H moves to a surface Ge atom that is bonded to its site, and its Si atom bonds to a surface Ge atom that is two bonds from its site; the group's H moves to a surface Ge atom that is two bonds from its site, and its Si atom bonds to a surface Ge atom that is bonded to its site; the group's H moves to a surface Ge atom that is three or more bonds from its site, and its Si atom bonds to a surface Ge atom that is bonded to its site; the group's H moves to a surface Ge atom that is three or more bonds from its site, and its Si atom bonds to a surface Ge atom that is two bonds from its site. 5 of the lowest paths were then tried in DFT. The record gives one that runs downhill from the gas if there is one, and otherwise the lowest, preferring those without side reactions. Each saddle has a negative curvature in DFT, and was followed down on both sides. A lower path, or another reaction altogether, may exist.", "zero_point_terms": "They are harmonic, from the vibrations of 13 atoms at and around the reacting bonds, with all the others held. Each is for r²SCAN+rVV10's own states, and needn't suit a method whose value is between others.", "warnings": "The optimiser's points go through the program's interface for dynamics, which can warn of a trajectory's energy whenever the search jumps to an unrelated structure. A real change of electronic state at a given structure shows against its single point, and is then listed as a doubt."}, "known_errors": ["This sort of step missed our check against measurements. Against a barrier that we estimated from the measured lifetime of SiH₃ on Si(001) and an assumed prefactor, with zero-point terms added and the lowest of our mechanisms, r²SCAN+rVV10 was 0.34 eV too low (36% of its size). On the same structures the error was 0.34 eV (37%) in HSE06-D3(BJ), 0.53 eV (56%) in rev-vdW-DF2, 0.40 eV (43%) in RPBE.", "In 94 random steps of this kind, a second search with two to four times the tries found a path more than 0.1 eV lower, or one with no barrier, in 6, where barriers averaged 1.0 eV. Six slower ones hadn't ended, and neither search can find a mechanism that wasn't among its routes.", "On our structures, mostly of non-metals, VASP's single points repeated 133 of r²SCAN+rVV10's barriers to 0.008 eV on average (1% of their mean size), and 159 reaction energies to 0.012 eV (1%). A finer k-mesh moved such values by under 0.01 eV on average (under 1%), and by 0.17 eV at most.", "Energies are electronic ones, extrapolated to no smearing, with no zero-point, thermal or entropy terms and no spin–orbit coupling. They hold for this slab and coverage, and the slab's size wasn't varied for this case."], "doubts": ["Some of these results are doubtful; see the notes after them."], "reacting_bonds": {"site_and_mechanism": "the group's H moves to a surface Ge atom that is bonded to its site, and its Si atom bonds to a surface Ge atom that is bonded to its site", "bonds_to_form": ["H151–Ge12", "Si146–Ge12"], "bonds_to_break": ["Si146–H151"], "bonds_free_to_break_or_stay": ["Ge11–Ge12"]}, "outcome": "One saddle was found on the path.", "values": [{"quantity": "barrier", "definition": "The energy of the saddle less that of the surface before the step. The path itself starts 0.05 eV above the latter, and no barrier between those two was calculated.", "eV": {"r²SCAN+rVV10": 0.58, "HSE06-D3(BJ)": 0.61, "rev-vdW-DF2": 0.63, "RPBE": 0.67}, "agreement": "The slab's 3 methods with dispersion span 0.05 eV, or 9% of r²SCAN+rVV10's value.", "zero_point_term_to_add_eV": {"r²SCAN+rVV10": -0.06}}, {"quantity": "reverse barrier", "definition": "The energy of the saddle less that of the path's end.", "eV": {"r²SCAN+rVV10": 0.42, "HSE06-D3(BJ)": 0.42, "rev-vdW-DF2": 0.16, "RPBE": 0.16}, "agreement": "The slab's 3 methods with dispersion span 0.26 eV, or 62% of r²SCAN+rVV10's value.", "zero_point_term_to_add_eV": {"r²SCAN+rVV10": -0.04}}, {"quantity": "reaction energy", "definition": "The energy of the path's end less that of the surface before the step. It's negative where the step releases energy. The product is the minimum in which this path ends, relaxed again from a start with unpaired spins, and may not be the lowest.", "eV": {"r²SCAN+rVV10": 0.16, "HSE06-D3(BJ)": 0.19, "rev-vdW-DF2": 0.47, "RPBE": 0.51}, "agreement": "The slab's 3 methods with dispersion agree on the sign, and span 0.31 eV, or 194% of r²SCAN+rVV10's value. RPBE, without dispersion, has the same sign as r²SCAN+rVV10.", "zero_point_term_to_add_eV": {"r²SCAN+rVV10": -0.02}}, {"quantity": "reaction energy to the lowest product found", "definition": "The same equation's energy, to the lowest product of a separate search over sites and conformers, which a learned potential proposed and DFT relaxed. No path to that product was calculated. This case's series take this value. Its route or site, before it relaxed: the group's H moves to a surface Ge atom that is bonded to its site, and its Si atom bonds to a surface Ge atom that is two bonds from its site. In it Ge7 is bonded to Ge23, Si146, Ge8 and Ge19; Ge12 is bonded to H151, Ge24, Ge28 and Ge11; Si146 is bonded to H152, C147, Ge11 and Ge7; H151 is bonded to Ge12.", "eV": {"r²SCAN+rVV10": -0.09, "HSE06-D3(BJ)": 0.04, "rev-vdW-DF2": 0.33, "RPBE": 0.36}, "agreement": "The slab's 3 methods with dispersion disagree on the sign, and span 0.42 eV. RPBE, without dispersion, has the opposite sign to r²SCAN+rVV10."}], "rate_constants": {"about": "log₁₀ of rates in s⁻¹ over one saddle at one site, by harmonic transition-state theory. Each takes its method's energies, and r²SCAN+rVV10's quantum vibrations of the atoms that the zero-point terms cover, with those under 50 cm⁻¹ raised to that. The spread is that of the methods with dispersion. It isn't the whole error, since tunnelling, other paths, anharmonic motion and the other atoms' entropy are left out. None is given where a barrier is too low for the theory, or from a molecule that the method binds by under 3kT. They haven't been checked against measurements, and aren't rates of growth or etching.", "tables": [{"of": "From the surface before the step over the saddle.", "rates": [{"celsius": 300, "log10_per_second": {"r²SCAN+rVV10": 7.8, "HSE06-D3(BJ)": 7.5, "rev-vdW-DF2": 7.4, "RPBE": 7.0}, "spread_in_decades": 0.4}, {"celsius": 400, "log10_per_second": {"r²SCAN+rVV10": 8.5, "HSE06-D3(BJ)": 8.3, "rev-vdW-DF2": 8.1, "RPBE": 7.8}, "spread_in_decades": 0.4}, {"celsius": 500, "log10_per_second": {"r²SCAN+rVV10": 9.1, "HSE06-D3(BJ)": 8.8, "rev-vdW-DF2": 8.7, "RPBE": 8.5}, "spread_in_decades": 0.4}]}, {"of": "Backwards from the path's end over the saddle.", "rates": [{"celsius": 300, "log10_per_second": {"r²SCAN+rVV10": 9.5, "HSE06-D3(BJ)": 9.4, "rev-vdW-DF2": 11.7, "RPBE": 11.7}, "spread_in_decades": 2.3}, {"celsius": 400, "log10_per_second": {"r²SCAN+rVV10": 10.0, "HSE06-D3(BJ)": 10.0, "rev-vdW-DF2": 11.9, "RPBE": 11.9}, "spread_in_decades": 1.9}, {"celsius": 500, "log10_per_second": {"r²SCAN+rVV10": 10.4, "HSE06-D3(BJ)": 10.4, "rev-vdW-DF2": 12.1, "RPBE": 12.1}, "spread_in_decades": 1.7}]}]}, "notes": ["The search met a form of the surface 0.05 eV below the one that it began from, and energies count from the lower. A state that doesn't share that form may be too high by about as much."], "states": {"about": "All of these are r²SCAN+rVV10's, unless a key names another method. An atom's number is its place in the cell, and a bonded neighbour is any atom within about 1.3 times the sum of the covalent radii, which at a saddle can be a mere contact. Energies count from the surface before the step, with any arriving gas far away. An imaginary wavenumber is from DFT's curvature along a direction that the optimiser's model gave, so its size is a lower limit. Stiff vibrations are the harmonic ones above 1300 cm⁻¹, of the atoms around the reacting bonds alone. Bader's charges are left out where their basins were doubtful, and on a slab with covalent bonds between like atoms, where their signs can mislead. Löwdin's are on another scale, and are too positive by the electrons that their orbitals miss, as their mean shows. Atoms' moments are Hirshfeld's. A slab's gap and edges are those of the whole thin slab at its k-points, surface states and underside included, so they aren't the material's own. Those points omit Γ, so they can overstate even the slab's gap, and serve only to compare states. The dipole is the whole cell's, and is positive where its positive end is on top.", "in_order": [{"state": "the surface before the step", "is": "a minimum", "energy_eV": 0.0, "lengths_Å": {"H151–Ge12": 4.54, "Si146–Ge12": 4.22, "Si146–H151": 1.49, "Ge11–Ge12": 2.5}, "stiff_vibrations_per_cm": [1443, 1448, 2195, 2208, 3005, 3089, 3102], "bonded_neighbours_Å": {"Ge11": "Si146 2.38, Ge23 2.46, Ge27 2.46, Ge12 2.50", "Ge12": "Ge28 2.42, Ge24 2.43, Ge11 2.50", "Si146": "H152 1.49, H151 1.49, C147 1.87, Ge11 2.38", "H151": "Si146 1.49"}, "loewdin_charges_e": {"Ge11": -0.04, "Ge12": 0.19, "Si146": 0.65, "H151": -0.08, "mean of all atoms": 0.03}, "gap_eV": {"r²SCAN+rVV10": 0.72, "HSE06-D3(BJ)": 1.06}, "band_edges_from_the_vacuum_eV": {"r²SCAN+rVV10": {"highest_filled": -5.05, "lowest_empty": -4.33}, "HSE06-D3(BJ)": {"highest_filled": -5.15, "lowest_empty": -4.08}}, "dipole_e_Å": 0.01}, {"state": "the path's start", "is": "a minimum", "energy_eV": 0.05, "lengths_Å": {"H151–Ge12": 4.19, "Si146–Ge12": 4.11, "Si146–H151": 1.49, "Ge11–Ge12": 2.5}}, {"state": "the saddle", "is": "a saddle", "energy_eV": 0.58, "lengths_Å": {"H151–Ge12": 1.6, "Si146–Ge12": 2.56, "Si146–H151": 2.21, "Ge11–Ge12": 2.95}, "angles_deg": {"Si146–H151–Ge12": 83, "Ge11–Ge12–H151": 107, "H151–Si146–Ge12": 38, "Ge11–Ge12–Si146": 48}, "imaginary_wavenumber_per_cm": 201, "stiff_vibrations_per_cm": [1434, 1438, 1803, 2215, 3024, 3107, 3116], "bonded_neighbours_Å": {"Ge11": "Si146 2.28, Ge23 2.45, Ge27 2.46, Ge12 2.95", "Ge12": "H151 1.60, Ge24 2.46, Ge28 2.46, Ge11 2.95, Si146 2.56", "Si146": "H152 1.48, C147 1.86, Ge11 2.28, Ge12 2.56", "H151": "Ge12 1.60"}, "loewdin_charges_e": {"Ge11": 0.04, "Ge12": 0.04, "Si146": 0.68, "H151": -0.02, "mean of all atoms": 0.03}, "gap_eV": {"r²SCAN+rVV10": 0.73, "HSE06-D3(BJ)": 1.08}, "dipole_e_Å": 0.28}, {"state": "the path's end", "is": "a minimum", "energy_eV": 0.16, "lengths_Å": {"H151–Ge12": 1.55, "Si146–Ge12": 2.39, "Si146–H151": 3.27, "Ge11–Ge12": 3.83}, "stiff_vibrations_per_cm": [1441, 1443, 1988, 2150, 3019, 3106, 3108], "bonded_neighbours_Å": {"Ge11": "Si146 2.38, Ge27 2.44, Ge23 2.44", "Ge12": "H151 1.55, Si146 2.39, Ge28 2.44, Ge24 2.45", "Si146": "H152 1.49, C147 1.88, Ge11 2.38, Ge12 2.39", "H151": "Ge12 1.55"}, "loewdin_charges_e": {"Ge11": -0.04, "Ge12": 0.04, "Si146": 0.53, "H151": -0.03, "mean of all atoms": 0.03}, "moments_muB": {"cell": 0.0, "Ge11": 0.53, "Ge16": -0.52}, "gap_eV": {"r²SCAN+rVV10": 0.65, "HSE06-D3(BJ)": 1.0}, "dipole_e_Å": 0.09}]}, "structures": {"about": "Positions in Å of the reacting groups and the atoms that hold them, with the vacuum along +z. The slab is periodic in its plane, so two bonded atoms may be printed a cell apart. The minima and saddles are r²SCAN+rVV10's.", "the path's start": "Ge11 8.71 8.01 15.30; Ge12 11.18 8.02 14.88; Ge23 8.07 6.01 14.03; Ge24 11.92 5.84 14.09; Ge27 8.09 10.06 14.09; Ge28 11.91 10.20 14.12; Si146 8.10 7.80 17.59; C147 8.18 6.01 18.11; H151 9.01 8.64 18.41; H152 6.72 8.33 17.73", "the saddle": "Ge11 8.50 8.01 15.25; Ge12 11.45 8.01 15.13; Ge23 8.11 5.93 14.03; Ge24 11.88 5.82 14.10; Ge27 8.14 10.12 14.03; Ge28 11.87 10.21 14.11; Si146 9.82 8.08 17.11; C147 10.02 6.67 18.31; H151 11.97 8.02 16.64; H152 10.01 9.43 17.69", "the path's end": "Ge11 8.12 8.02 15.49; Ge12 11.94 7.97 15.46; Ge23 8.05 6.03 14.09; Ge24 11.93 5.91 14.13; Ge27 8.04 10.01 14.08; Ge28 11.94 9.99 14.08; Si146 10.04 8.10 16.90; C147 10.02 6.78 18.23; H151 13.25 7.99 16.29; H152 10.05 9.45 17.52"}, "notes_on_the_results": {"doubts": ["A further relaxation, which began with an unpaired electron on each lone dangling bond, lowered the path's end by 0.05 eV and the lowest product by 0.12 eV in r²SCAN+rVV10, and the values use that form. The way to it wasn't calculated, and any other state with two such bonds may be too high by about as much."]}, "run_times": ["relaxations with the learned potential PET-MAD and D3(BJ) (152 atoms): 86 s on 8 vCPUs (Intel Xeon).", "r²SCAN+rVV10 relaxation in our DFT code, with the learned potential PET-MAD choosing the steps, 19 runs (152 to 154 atoms): 164 to 1,398 s each on 16 vCPUs (AMD EPYC, Intel Xeon).", "r²SCAN+rVV10 single point in our DFT code, with a search for lower electronic states, 18 runs (152 atoms): 357 to 2,949 s each on 16 vCPUs (AMD EPYC, AMD EPYC 9755, Intel Xeon, Intel Xeon 6975P-C).", "search for the step's paths with the learned potential PET-MAD and D3(BJ) (152 atoms): 2,273 s on 16 vCPUs (AMD EPYC).", "r²SCAN+rVV10 search for saddles and their ends in our DFT code, with the learned potential PET-MAD choosing the steps (152 atoms): 6,204 s on 16 vCPUs (AMD EPYC).", "rev-vdW-DF2 single point in our DFT code, with a search for lower electronic states, 2 runs (152 atoms): 236 to 663 s each on 16 vCPUs (AMD EPYC, Intel Xeon).", "RPBE single point in our DFT code, with a search for lower electronic states, 2 runs (152 atoms): 175 to 677 s each on 16 vCPUs (AMD EPYC, Intel Xeon 6975P-C).", "HSE06-D3(BJ) single point in our DFT code, with a search for lower electronic states, 2 runs (152 atoms): 45 to 46 s each on one H100.", "rev-vdW-DF2 single points on 2 structures in our DFT code, with a search for lower electronic states (152 atoms): 869 s on 16 vCPUs (AMD EPYC).", "RPBE single points on 2 structures in our DFT code, with a search for lower electronic states (152 atoms): 1,321 s on 16 vCPUs (Intel Xeon).", "HSE06-D3(BJ) single points on 2 structures in our DFT code, with a search for lower electronic states (152 atoms): 88 s on one H100.", "r²SCAN+rVV10 force constants by finite differences in our DFT code, 3 runs (152 atoms): 2,565 to 9,333 s each on 16 vCPUs (AMD EPYC).", "search for the lowest product with the learned potential PET-MAD and D3(BJ) (152 atoms): 378 s on 16 vCPUs (Intel Xeon)."]}